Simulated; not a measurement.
{"material": "amorphous Ga₀.₉Ti₀.₁O₁.₁₃N₀.₂₈ on GaAs", "family": "amorphous insulators on silicon, germanium and other cubic channels", "design": {"channel": "GaAs", "host": "Ga", "guest": "Ti", "share": 0.1, "nitrogen": 0.2}, "what": "one periodic stack of amorphous Ga₀.₉Ti₀.₁O₁.₁₃N₀.₂₈ and GaAs(001), with two interfaces", "formula": "Ga107Ti7As40N21O83", "method": "A stack is periodic, with two abrupt interfaces on GaAs(001), and has no native oxide, interlayer, hydrogen or fixed charge. Both of the channel's faces end in Ga. The insulator has just enough extra anions to take the electrons of the faces' cut bonds. The insulator was melted and quenched between the faces by the learned potential PET-MAD, with every mass set to 25 u, under restraints that keep the channel whole, its back bonds free of anions, the anions apart and the film unpolarised. Then r²SCAN relaxed it for up to about eight steps at one k-point, with the channel's inner planes held, and lined up the two sides by the potentials at their atoms. The insulator's edges are medians over 6 cells of the glass alone, which PET-MAD quenched and r²SCAN relaxed. They are from PBE0 with 1/ε∞ of exact exchange, in one snapshot of PET-MAD's zero-point and 300 K vibrations. The channel's edges are HSE06's at r²SCAN's lattice, with the valence edge raised as spin–orbit coupling raises r²SCAN's. The code is our DFT code, but for the channel's lattice and spin–orbit shift and the glass's ε∞, which are VASP's.", "check_against_measurements": {"summary": "This method failed its check, against internal photoemission from one group on 12 channels and photoemission from seven groups on silicon. Between channels, a change in the insulator's conduction edge over the channel's valence edge was 0.68 eV off (root mean square), where 0.5 was allowed and predicting no change gives 0.70. A change of insulator was 0.69 eV off for electrons, against 0.64, and 0.87 for holes, against 0.92. Without silica, both were about twice as far off as predicting no change. Against internal photoemission, the conduction edges of insulators other than silica lay 0.5 eV too low on silicon, on average, and 0.5 eV too high on germanium. Barriers for holes were 0.7 eV too high on average, and Al₂O₃'s and HfO₂'s on silicon 0.9 to 2.3 eV too high. Nine of the alloy channels weren't compared, SiGe among them. The channel's gap, which the barrier for electrons subtracts, is unchecked, as are the density, the permittivity and the bonds.", "properties": {}}, "caveats": ["The potential feels no long-range field, and it sets where the ions near the interface end up, and so the interface's dipole. Melting eight pairs again in r²SCAN moved their mean barriers by up to 0.7 eV, and the standard errors leave that out.", "A stack has a gap if r²SCAN gives it over 0.3 eV at its one k-point. The others are averaged in, and the mean is unsound if they are the majority.", "By our own rule, a cell is partly crystallised if its cations' strongest Bragg peak is over half a perfect crystal's. Glassy ones have 0.15 to 0.4 of it, and some lie between.", "The hybrid's gaps of these glasses can miss those of real films by about 2 eV either way. Silica's is 9.9 eV against a measured 8.9 (Afanas'ev and Stesmans, 2000)."], "this_stack": {"electron_barrier_ev": -0.053, "hole_barrier_ev": 2.782, "r2scan_gap_at_one_k_point_ev": 1.129}, "mean_of_all_stacks": {"electron_barrier_ev": 0.167, "hole_barrier_ev": 2.562, "percent_with_a_gap": 100.0}, "partly_crystallised": false, "strongest_bragg_peak_of_the_cations": 0.216, "mean_atom_of_the_channel_faces": {"bonds_to_insulator_anions": 1.875, "bonds_to_insulator_cations": 0.188, "bonds_along_the_face": 0.0, "share_with_under_four_bonds": 0.125}, "largest_force_left_ev_angstrom": 0.082, "quench_ps": 14.7, "structure_from_learned_potential": {"lattice_angstrom": [[11.336, 0.0, 0.0], [0.0, 11.336, 0.0], [0.0, 0.0, 33.858]], "sites_fractional": [["Ga", 0.9713, 0.9845, 0.4169], ["Ga", 0.2735, 0.2764, 0.4192], ["Ga", 0.0192, 0.5147, 0.4311], ["Ga", 0.2201, 0.7401, 0.4206], ["Ga", 0.5309, 0.0164, 0.4092], ["Ga", 0.7343, 0.2134, 0.4143], ["Ga", 0.4891, 0.4978, 0.4255], ["Ga", 0.7696, 0.7722, 0.4026], ["As", 0.1245, 0.3824, 0.3811], ["As", 0.3743, 0.1276, 0.3787], ["As", 0.1175, 0.8768, 0.377], ["As", 0.3686, 0.624, 0.3806], ["As", 0.6216, 0.3742, 0.3814], ["As", 0.8778, 0.1237, 0.3725], ["As", 0.6219, 0.8768, 0.3667], ["As", 0.8886, 0.6148, 0.3772], ["Ga", 0.0057, 0.2569, 0.3354], ["Ga", 0.2477, 0.9992, 0.3358], ["Ga", 0.0003, 0.7473, 0.3345], ["Ga", 0.2507, 0.5003, 0.3364], ["Ga", 0.5017, 0.2542, 0.3356], ["Ga", 0.7528, 0.0046, 0.3307], ["Ga", 0.4897, 0.7409, 0.3343], ["Ga", 0.7503, 0.4978, 0.3371], ["As", 0.125, 0.125, 0.293], ["As", 0.375, 0.375, 0.293], ["As", 0.125, 0.625, 0.293], ["As", 0.375, 0.875, 0.293], ["As", 0.625, 0.125, 0.293], ["As", 0.875, 0.375, 0.293], ["As", 0.625, 0.625, 0.293], ["As", 0.875, 0.875, 0.293], ["Ga", 0.0, 0.0, 0.2511], ["Ga", 0.25, 0.25, 0.2511], ["Ga", 0.0, 0.5, 0.2511], ["Ga", 0.25, 0.75, 0.2511], ["Ga", 0.5, 0.0, 0.2511], ["Ga", 0.75, 0.25, 0.2511], ["Ga", 0.5, 0.5, 0.2511], ["Ga", 0.75, 0.75, 0.2511], ["As", 0.125, 0.375, 0.2093], ["As", 0.375, 0.125, 0.2093], ["As", 0.125, 0.875, 0.2093], ["As", 0.375, 0.625, 0.2093], ["As", 0.625, 0.375, 0.2093], ["As", 0.875, 0.125, 0.2093], ["As", 0.625, 0.875, 0.2093], ["As", 0.875, 0.625, 0.2093], ["Ga", 0.0, 0.25, 0.1674], ["Ga", 0.25, 0.0, 0.1674], ["Ga", 0.0, 0.75, 0.1674], ["Ga", 0.25, 0.5, 0.1674], ["Ga", 0.5, 0.25, 0.1674], ["Ga", 0.75, 0.0, 0.1674], ["Ga", 0.5, 0.75, 0.1674], ["Ga", 0.75, 0.5, 0.1674], ["As", 0.125, 0.125, 0.1256], ["As", 0.375, 0.375, 0.1256], ["As", 0.125, 0.625, 0.1256], ["As", 0.375, 0.875, 0.1256], ["As", 0.625, 0.125, 0.1256], ["As", 0.875, 0.375, 0.1256], ["As", 0.625, 0.625, 0.1256], ["As", 0.875, 0.875, 0.1256], ["Ga", 0.9971, 0.0037, 0.0796], ["Ga", 0.248, 0.2505, 0.0828], ["Ga", 0.0018, 0.4997, 0.0814], ["Ga", 0.2461, 0.7552, 0.0835], ["Ga", 0.5055, 0.0001, 0.0833], ["Ga", 0.7474, 0.2472, 0.0821], ["Ga", 0.5024, 0.4982, 0.0825], ["Ga", 0.7444, 0.7553, 0.0832], ["As", 0.1433, 0.3848, 0.0387], ["As", 0.3765, 0.1264, 0.0421], ["As", 0.1303, 0.8826, 0.0366], ["As", 0.3871, 0.6424, 0.0449], ["As", 0.6278, 0.369, 0.0378], ["As", 0.8727, 0.1365, 0.0342], ["As", 0.6486, 0.8998, 0.0418], ["As", 0.8653, 0.6256, 0.0412], ["Ga", 0.9875, 0.2937, 0.9981], ["Ga", 0.2862, 0.9918, 0.9941], ["Ga", 0.0214, 0.7267, 0.0029], ["Ga", 0.2746, 0.5352, 0.9972], ["Ga", 0.5119, 0.2288, 0.9965], ["Ga", 0.8038, 0.0016, 0.9778], ["Ga", 0.4932, 0.7996, 0.0076], ["Ga", 0.7568, 0.4901, 0.9932], ["N", 0.8201, 0.9611, 0.8248], ["O", 0.6422, 0.4995, 0.6886], ["Ga", 0.8994, 0.1685, 0.4909], ["O", 0.1405, 0.7106, 0.809], ["O", 0.658, 0.4953, 0.9522], ["O", 0.4955, 0.7447, 0.5965], ["Ga", 0.5815, 0.8335, 0.5476], ["O", 0.6273, 0.673, 0.5422], ["Ga", 0.3154, 0.0131, 0.5622], ["O", 0.7051, 0.679, 0.6347], ["O", 0.8514, 0.7687, 0.5716], ["Ga", 0.7224, 0.8429, 0.6281], ["Ga", 0.0276, 0.4029, 0.5208], ["O", 0.7367, 0.1899, 0.7888], ["O", 0.9585, 0.5731, 0.8566], ["Ga", 0.8507, 0.9727, 0.6959], ["Ga", 0.138, 0.6277, 0.508], ["O", 0.4322, 0.6731, 0.6767], ["O", 0.3402, 0.9163, 0.8179], ["N", 0.4979, 0.1767, 0.9466], ["O", 0.4029, 0.1451, 0.5778], ["O", 0.2469, 0.5072, 0.8562], ["Ga", 0.9826, 0.9858, 0.8459], ["N", 0.06, 0.088, 0.8797], ["Ga", 0.7441, 0.6244, 0.6854], ["Ga", 0.0964, 0.3623, 0.617], ["Ga", 0.6234, 0.5985, 0.5915], ["Ga", 0.7863, 0.0469, 0.5704], ["Ga", 0.7106, 0.646, 0.7816], ["Ga", 0.2024, 0.8593, 0.7972], ["O", 0.5444, 0.5475, 0.4735], ["Ga", 0.8866, 0.2166, 0.6517], ["Ga", 0.6351, 0.3994, 0.7317], ["O", 0.7778, 0.5263, 0.5755], ["O", 0.3031, 0.0562, 0.7501], ["O", 0.9539, 0.8912, 0.7308], ["Ti", 0.0421, 0.5399, 0.6997], ["Ga", 0.1243, 0.6479, 0.6251], ["Ga", 0.4018, 0.0675, 0.8305], ["O", 0.7811, 0.2581, 0.4653], ["Ga", 0.5111, 0.6354, 0.8494], ["Ga", 0.3413, 0.7471, 0.5723], ["Ga", 0.3016, 0.4601, 0.7315], ["O", 0.216, 0.8328, 0.7431], ["O", 0.4797, 0.8256, 0.7479], ["O", 0.1832, 0.4228, 0.6948], ["Ga", 0.7097, 0.1378, 0.7373], ["O", 0.1344, 0.9621, 0.6775], ["O", 0.3876, 0.8813, 0.978], ["O", 0.392, 0.6911, 0.8172], ["N", 0.8595, 0.8715, 0.4401], ["O", 0.8916, 0.5788, 0.6948], ["O", 0.9597, 0.6941, 0.9501], ["O", 0.534, 0.6685, 0.9], ["Ti", 0.9823, 0.8522, 0.5641], ["Ga", 0.0904, 0.8323, 0.7094], ["O", 0.394, 0.3905, 0.5407], ["Ga", 0.6513, 0.1705, 0.4892], ["O", 0.3293, 0.829, 0.4469], ["Ga", 0.273, 0.4482, 0.9112], ["O", 0.6727, 0.1434, 0.8726], ["Ga", 0.3512, 0.1684, 0.921], ["O", 0.0935, 0.8009, 0.6045], ["O", 0.6344, 0.2793, 0.5634], ["O", 0.0297, 0.2296, 0.5154], ["O", 0.315, 0.8819, 0.6041], ["N", 0.5986, 0.2457, 0.7205], ["O", 0.9628, 0.4304, 0.4716], ["N", 0.7725, 0.0724, 0.5141], ["O", 0.6352, 0.8423, 0.4934], ["O", 0.0195, 0.2143, 0.9527], ["Ga", 0.2669, 0.5934, 0.8041], ["O", 0.5459, 0.0098, 0.808], ["N", 0.2828, 0.292, 0.8883], ["Ga", 0.9858, 0.7034, 0.8299], ["Ga", 0.7154, 0.8418, 0.8527], ["Ga", 0.4828, 0.2533, 0.5471], ["Ga", 0.309, 0.3757, 0.4943], ["Ti", 0.3466, 0.3542, 0.8338], ["O", 0.2383, 0.2383, 0.4718], ["N", 0.7288, 0.9649, 0.737], ["O", 0.6587, 0.6901, 0.4303], ["O", 0.5775, 0.721, 0.9689], ["Ga", 0.6146, 0.8561, 0.7201], ["N", 0.6681, 0.4812, 0.7777], ["N", 0.2274, 0.0023, 0.5164], ["O", 0.4223, 0.0721, 0.8833], ["O", 0.8568, 0.8975, 0.6495], ["N", 0.0578, 0.3278, 0.8318], ["Ga", 0.4827, 0.8384, 0.8035], ["O", 0.4284, 0.4135, 0.7003], ["O", 0.302, 0.6162, 0.7453], ["Ga", 0.1821, 0.1124, 0.7782], ["O", 0.5279, 0.2397, 0.6388], ["Ga", 0.9484, 0.7546, 0.4692], ["O", 0.2295, 0.0726, 0.9487], ["Ga", 0.6215, 0.8078, 0.925], ["N", 0.5173, 0.4827, 0.6118], ["O", 0.82, 0.6567, 0.4894], ["O", 0.1257, 0.6023, 0.987], ["O", 0.0381, 0.488, 0.7501], ["O", 0.9423, 0.0001, 0.5719], ["O", 0.0116, 0.0797, 0.4597], ["N", 0.0344, 0.5127, 0.6346], ["Ga", 0.8922, 0.4638, 0.6078], ["Ga", 0.014, 0.5373, 0.952], ["O", 0.4799, 0.2693, 0.8159], ["O", 0.0914, 0.9843, 0.8], ["O", 0.863, 0.7272, 0.7912], ["O", 0.017, 0.8202, 0.513], ["O", 0.7712, 0.7737, 0.8991], ["O", 0.5966, 0.8754, 0.6649], ["N", 0.9397, 0.9561, 0.948], ["Ti", 0.0598, 0.0738, 0.9347], ["Ti", 0.6488, 0.6665, 0.4814], ["Ga", 0.3011, 0.8701, 0.4965], ["Ga", 0.589, 0.3879, 0.8136], ["Ga", 0.4941, 0.5258, 0.6655], ["O", 0.26, 0.7251, 0.5246], ["O", 0.104, 0.4597, 0.9161], ["Ga", 0.1527, 0.2573, 0.694], ["O", 0.1149, 0.6901, 0.6822], ["O", 0.6991, 0.7134, 0.7289], ["N", 0.047, 0.2437, 0.6517], ["Ti", 0.6597, 0.2846, 0.6149], ["Ga", 0.07, 0.4641, 0.8618], ["O", 0.4247, 0.8802, 0.5371], ["O", 0.2585, 0.347, 0.6071], ["Ga", 0.4629, 0.2471, 0.6901], ["O", 0.9083, 0.4303, 0.9749], ["O", 0.9934, 0.83, 0.8662], ["N", 0.3095, 0.178, 0.6768], ["N", 0.6515, 0.0733, 0.4403], ["Ga", 0.9185, 0.8178, 0.9173], ["O", 0.7734, 0.1518, 0.6129], ["O", 0.1837, 0.4663, 0.5104], ["Ti", 0.6894, 0.0844, 0.8251], ["O", 0.3661, 0.3985, 0.4432], ["O", 0.6722, 0.9258, 0.5825], ["O", 0.8396, 0.1369, 0.6972], ["Ga", 0.1409, 0.122, 0.4946], ["O", 0.7984, 0.3605, 0.6382], ["Ga", 0.5779, 0.0662, 0.9113], ["O", 0.3559, 0.8821, 0.6821], ["Ga", 0.3532, 0.7527, 0.7215], ["Ga", 0.3624, 0.4674, 0.5902], ["O", 0.0104, 0.5818, 0.5393], ["O", 0.9863, 0.367, 0.574], ["O", 0.5014, 0.2096, 0.4965], ["O", 0.2709, 0.6111, 0.5979], ["Ga", 0.1026, 0.3705, 0.7813], ["N", 0.2713, 0.4213, 0.7853], ["N", 0.6226, 0.7397, 0.8189], ["Ga", 0.854, 0.6312, 0.5423], ["Ga", 0.7395, 0.9523, 0.4726], ["Ga", 0.3038, 0.1909, 0.6206], ["O", 0.1994, 0.0758, 0.6005], ["O", 0.5881, 0.908, 0.8816], ["Ga", 0.2873, 0.0203, 0.6993], ["Ga", 0.8409, 0.8856, 0.7735], ["N", 0.091, 0.6618, 0.4527], ["N", 0.3645, 0.5097, 0.9512], ["O", 0.2691, 0.1723, 0.821], ["Ga", 0.1437, 0.2189, 0.8619], ["O", 0.1131, 0.2314, 0.7479], ["Ga", 0.5203, 0.5743, 0.9456], ["Ga", 0.1699, 0.9356, 0.6258], ["O", 0.6715, 0.9705, 0.948], ["O", 0.4845, 0.4714, 0.8452], ["Ga", 0.4546, 0.8117, 0.6455]]}, "structure_after_r2scan": {"lattice_angstrom": [[11.336, 0.0, 0.0], [0.0, 11.336, 0.0], [0.0, 0.0, 33.858]], "sites_fractional": [["Ga", 0.9693, 0.9833, 0.4181], ["Ga", 0.2757, 0.2797, 0.42], ["Ga", 0.0179, 0.5133, 0.4323], ["Ga", 0.2187, 0.7367, 0.4227], ["Ga", 0.5327, 0.0181, 0.4095], ["Ga", 0.7345, 0.2156, 0.4158], ["Ga", 0.4886, 0.5015, 0.427], ["Ga", 0.77, 0.7731, 0.4039], ["As", 0.125, 0.3829, 0.3819], ["As", 0.3747, 0.1288, 0.3797], ["As", 0.1183, 0.8764, 0.3791], ["As", 0.368, 0.6252, 0.3814], ["As", 0.621, 0.375, 0.383], ["As", 0.8776, 0.1247, 0.3738], ["As", 0.6234, 0.8776, 0.3673], ["As", 0.8881, 0.615, 0.3783], ["Ga", 0.0063, 0.2568, 0.3356], ["Ga", 0.2479, 0.999, 0.3362], ["Ga", 0.0011, 0.7479, 0.335], ["Ga", 0.251, 0.5005, 0.3365], ["Ga", 0.5025, 0.2547, 0.3358], ["Ga", 0.7539, 0.0059, 0.3309], ["Ga", 0.49, 0.7416, 0.3345], ["Ga", 0.7496, 0.4977, 0.3372], ["As", 0.125, 0.125, 0.293], ["As", 0.375, 0.375, 0.293], ["As", 0.125, 0.625, 0.293], ["As", 0.375, 0.875, 0.293], ["As", 0.625, 0.125, 0.293], ["As", 0.875, 0.375, 0.293], ["As", 0.625, 0.625, 0.293], ["As", 0.875, 0.875, 0.293], ["Ga", 0.0, 0.0, 0.2511], ["Ga", 0.25, 0.25, 0.2511], ["Ga", 0.0, 0.5, 0.2511], ["Ga", 0.25, 0.75, 0.2511], ["Ga", 0.5, 0.0, 0.2511], ["Ga", 0.75, 0.25, 0.2511], ["Ga", 0.5, 0.5, 0.2511], ["Ga", 0.75, 0.75, 0.2511], ["As", 0.125, 0.375, 0.2093], ["As", 0.375, 0.125, 0.2093], ["As", 0.125, 0.875, 0.2093], ["As", 0.375, 0.625, 0.2093], ["As", 0.625, 0.375, 0.2093], ["As", 0.875, 0.125, 0.2093], ["As", 0.625, 0.875, 0.2093], ["As", 0.875, 0.625, 0.2093], ["Ga", 0.0, 0.25, 0.1674], ["Ga", 0.25, 0.0, 0.1674], ["Ga", 0.0, 0.75, 0.1674], ["Ga", 0.25, 0.5, 0.1674], ["Ga", 0.5, 0.25, 0.1674], ["Ga", 0.75, 0.0, 0.1674], ["Ga", 0.5, 0.75, 0.1674], ["Ga", 0.75, 0.5, 0.1674], ["As", 0.125, 0.125, 0.1256], ["As", 0.375, 0.375, 0.1256], ["As", 0.125, 0.625, 0.1256], ["As", 0.375, 0.875, 0.1256], ["As", 0.625, 0.125, 0.1256], ["As", 0.875, 0.375, 0.1256], ["As", 0.625, 0.625, 0.1256], ["As", 0.875, 0.875, 0.1256], ["Ga", 0.9971, 0.0035, 0.0799], ["Ga", 0.2493, 0.2485, 0.0837], ["Ga", 0.0029, 0.4977, 0.0819], ["Ga", 0.2469, 0.754, 0.0838], ["Ga", 0.5072, 0.9995, 0.083], ["Ga", 0.7487, 0.2451, 0.0827], ["Ga", 0.5039, 0.496, 0.0831], ["Ga", 0.7479, 0.7523, 0.0836], ["As", 0.1422, 0.3799, 0.04], ["As", 0.3741, 0.1227, 0.0428], ["As", 0.1295, 0.8793, 0.0374], ["As", 0.3869, 0.6379, 0.0459], ["As", 0.6255, 0.3645, 0.0391], ["As", 0.8696, 0.1307, 0.0355], ["As", 0.6488, 0.8924, 0.0411], ["As", 0.8663, 0.6212, 0.042], ["Ga", 0.9852, 0.2858, 0.001], ["Ga", 0.2844, 0.984, 0.9958], ["Ga", 0.0236, 0.7207, 0.0044], ["Ga", 0.2737, 0.5245, 0.9999], ["Ga", 0.5089, 0.2238, 0.9976], ["Ga", 0.7928, 0.9817, 0.9818], ["Ga", 0.492, 0.7901, 0.0077], ["Ga", 0.7589, 0.4816, 0.9957], ["N", 0.8202, 0.95, 0.8273], ["O", 0.6387, 0.499, 0.6885], ["Ga", 0.8972, 0.1695, 0.4922], ["O", 0.147, 0.7033, 0.8137], ["O", 0.6599, 0.4794, 0.9548], ["O", 0.4995, 0.7386, 0.5976], ["Ga", 0.5779, 0.8312, 0.5508], ["O", 0.6339, 0.6719, 0.5441], ["Ga", 0.3228, 0.0285, 0.5581], ["O", 0.7069, 0.6742, 0.6363], ["O", 0.8511, 0.7628, 0.5754], ["Ga", 0.7238, 0.838, 0.6301], ["Ga", 0.0257, 0.4021, 0.5229], ["O", 0.7134, 0.1983, 0.7951], ["O", 0.9625, 0.5673, 0.8602], ["Ga", 0.8458, 0.971, 0.6994], ["Ga", 0.1308, 0.6294, 0.5107], ["O", 0.4275, 0.6691, 0.6796], ["O", 0.3451, 0.9072, 0.8202], ["N", 0.4957, 0.1596, 0.9491], ["O", 0.4064, 0.1535, 0.5794], ["O", 0.2512, 0.4936, 0.8588], ["Ga", 0.9828, 0.9762, 0.8484], ["N", 0.055, 0.0807, 0.8826], ["Ga", 0.7454, 0.6209, 0.6865], ["Ga", 0.0943, 0.356, 0.6193], ["Ga", 0.6193, 0.5953, 0.5932], ["Ga", 0.7875, 0.0406, 0.5712], ["Ga", 0.7156, 0.63, 0.7824], ["Ga", 0.2058, 0.8523, 0.8005], ["O", 0.539, 0.5525, 0.4759], ["Ga", 0.8881, 0.2091, 0.6543], ["Ga", 0.6351, 0.3999, 0.7309], ["O", 0.7747, 0.5209, 0.5783], ["O", 0.3014, 0.0536, 0.7536], ["O", 0.9537, 0.8897, 0.7333], ["Ti", 0.0398, 0.5331, 0.7029], ["Ga", 0.1213, 0.6405, 0.628], ["Ga", 0.4071, 0.0635, 0.8309], ["O", 0.7785, 0.2603, 0.4676], ["Ga", 0.5245, 0.6026, 0.8488], ["Ga", 0.3399, 0.7382, 0.5771], ["Ga", 0.3019, 0.4558, 0.7345], ["O", 0.2157, 0.8247, 0.7463], ["O", 0.4876, 0.8073, 0.754], ["O", 0.1818, 0.4165, 0.6983], ["Ga", 0.7011, 0.1344, 0.7413], ["O", 0.1426, 0.9544, 0.6804], ["O", 0.3877, 0.8759, 0.9794], ["O", 0.3985, 0.6747, 0.8236], ["N", 0.8585, 0.8711, 0.4424], ["O", 0.8865, 0.5615, 0.6993], ["O", 0.9608, 0.6858, 0.9521], ["O", 0.5425, 0.638, 0.8999], ["Ti", 0.9822, 0.8443, 0.5667], ["Ga", 0.0907, 0.8283, 0.7124], ["O", 0.3906, 0.3924, 0.5418], ["Ga", 0.6505, 0.1688, 0.4901], ["O", 0.327, 0.8171, 0.4521], ["Ga", 0.274, 0.4365, 0.9136], ["O", 0.6727, 0.1201, 0.8766], ["Ga", 0.3502, 0.1542, 0.9222], ["O", 0.0906, 0.7937, 0.6076], ["O", 0.6376, 0.2813, 0.5661], ["O", 0.0278, 0.2285, 0.5176], ["O", 0.3162, 0.8445, 0.6178], ["N", 0.5875, 0.2435, 0.7274], ["O", 0.9654, 0.4257, 0.4729], ["N", 0.7712, 0.0716, 0.5158], ["O", 0.6287, 0.8452, 0.4965], ["O", 0.0203, 0.2029, 0.9563], ["Ga", 0.2716, 0.5837, 0.8081], ["O", 0.5529, 0.9939, 0.8113], ["N", 0.284, 0.2808, 0.8901], ["Ga", 0.9902, 0.6957, 0.8324], ["Ga", 0.7189, 0.8234, 0.8539], ["Ga", 0.4872, 0.2626, 0.5484], ["Ga", 0.3044, 0.3804, 0.4952], ["Ti", 0.3504, 0.3377, 0.8354], ["O", 0.2364, 0.2422, 0.4728], ["N", 0.7263, 0.9624, 0.7411], ["O", 0.6574, 0.6935, 0.432], ["O", 0.5709, 0.7055, 0.9691], ["Ga", 0.6138, 0.8489, 0.7232], ["N", 0.6733, 0.4647, 0.7788], ["N", 0.2245, 0.0061, 0.516], ["O", 0.4209, 0.0563, 0.8847], ["O", 0.8548, 0.8939, 0.6536], ["N", 0.0564, 0.3198, 0.8342], ["Ga", 0.4863, 0.8198, 0.8097], ["O", 0.4267, 0.4107, 0.7018], ["O", 0.3084, 0.6101, 0.75], ["Ga", 0.1775, 0.1055, 0.7809], ["O", 0.5362, 0.2352, 0.6431], ["Ga", 0.9468, 0.7525, 0.4703], ["O", 0.2259, 0.0623, 0.9503], ["Ga", 0.6196, 0.7852, 0.9246], ["N", 0.51, 0.4816, 0.6132], ["O", 0.8173, 0.6588, 0.4911], ["O", 0.1275, 0.5964, 0.989], ["O", 0.0429, 0.4872, 0.7541], ["O", 0.9423, 0.9924, 0.5741], ["O", 0.0082, 0.0801, 0.4611], ["N", 0.0322, 0.5055, 0.6382], ["Ga", 0.8913, 0.4604, 0.6098], ["Ga", 0.0157, 0.53, 0.9542], ["O", 0.4738, 0.2344, 0.8191], ["O", 0.0917, 0.975, 0.8031], ["O", 0.8683, 0.7187, 0.7936], ["O", 0.0182, 0.8107, 0.5156], ["O", 0.7736, 0.7609, 0.9012], ["O", 0.599, 0.8658, 0.6677], ["N", 0.9348, 0.9464, 0.9523], ["Ti", 0.0551, 0.0632, 0.9376], ["Ti", 0.645, 0.6707, 0.4827], ["Ga", 0.2931, 0.8656, 0.5002], ["Ga", 0.6017, 0.3388, 0.8086], ["Ga", 0.4888, 0.5235, 0.6664], ["O", 0.2546, 0.7249, 0.53], ["O", 0.1054, 0.4495, 0.9187], ["Ga", 0.1539, 0.2515, 0.6965], ["O", 0.1087, 0.6842, 0.6858], ["O", 0.7066, 0.7092, 0.731], ["N", 0.0489, 0.2342, 0.6541], ["Ti", 0.6664, 0.2749, 0.6173], ["Ga", 0.071, 0.4549, 0.8644], ["O", 0.4165, 0.8874, 0.5436], ["O", 0.2566, 0.3395, 0.6099], ["Ga", 0.4613, 0.2451, 0.6924], ["O", 0.9106, 0.4234, 0.9779], ["O", 0.995, 0.8221, 0.8692], ["N", 0.31, 0.1738, 0.6794], ["N", 0.6521, 0.0733, 0.4419], ["Ga", 0.9185, 0.8098, 0.9199], ["O", 0.7765, 0.1435, 0.6149], ["O", 0.1816, 0.4684, 0.5143], ["Ti", 0.6887, 0.0699, 0.8289], ["O", 0.3656, 0.4019, 0.4449], ["O", 0.6724, 0.9228, 0.5851], ["O", 0.8331, 0.1363, 0.7006], ["Ga", 0.1377, 0.1253, 0.4936], ["O", 0.8013, 0.3531, 0.6408], ["Ga", 0.5712, 0.0446, 0.9139], ["O", 0.3769, 0.8865, 0.6911], ["Ga", 0.3573, 0.7489, 0.7261], ["Ga", 0.3568, 0.4618, 0.5917], ["O", 0.0025, 0.5772, 0.5416], ["O", 0.9858, 0.3635, 0.5765], ["O", 0.5011, 0.2057, 0.4995], ["O", 0.2661, 0.6009, 0.6011], ["Ga", 0.1051, 0.3643, 0.784], ["N", 0.2743, 0.4105, 0.788], ["N", 0.6297, 0.7182, 0.821], ["Ga", 0.8447, 0.6281, 0.544], ["Ga", 0.7367, 0.9512, 0.4738], ["Ga", 0.3057, 0.185, 0.6231], ["O", 0.2189, 0.0558, 0.6026], ["O", 0.5847, 0.8843, 0.8815], ["Ga", 0.2916, 0.0169, 0.7028], ["Ga", 0.8417, 0.876, 0.7758], ["N", 0.0888, 0.6597, 0.4551], ["N", 0.3658, 0.4922, 0.9546], ["O", 0.2623, 0.1615, 0.8242], ["Ga", 0.1422, 0.2095, 0.8643], ["O", 0.1106, 0.225, 0.7502], ["Ga", 0.521, 0.5552, 0.9471], ["Ga", 0.1772, 0.921, 0.629], ["O", 0.6651, 0.9491, 0.9488], ["O", 0.4954, 0.4385, 0.841], ["Ga", 0.4523, 0.8074, 0.649]]}, "definitions": "The barrier for holes is the channel's valence edge less the insulator's, and that for electrons is the insulator's conduction edge less the channel's. By our own rule, the glass's valence edge passes over one filled level for every 20 anions, which in oxides usually puts it 0.2 to 0.7 eV under the highest, and with nitrogen can put it further. Its conduction edge passes over up to as many empty levels that are spread over fewer than ten atoms.", "run_times": ["r²SCAN and HSE06 on the channel's crystal in our DFT code (8 atoms): 46 s on 16 vCPUs (Intel Xeon).", "melt, quench and vibrations of the glass with PET-MAD, 6 runs (123 atoms): 1,016 to 3,246 s each on 4 vCPUs (AMD EPYC, Intel Xeon).", "r²SCAN relaxation of the glass in our DFT code, 6 runs (123 atoms): 162 to 761 s each on 16 vCPUs (AMD EPYC, Intel Xeon).", "levels of the glass in our DFT code, once with HSE06 and twice with dielectric-dependent PBE0, 6 runs (123 atoms): 412 to 1,396 s each on 16 vCPUs (AMD EPYC, Intel Xeon).", "melt and quench of the insulator on the channel with PET-MAD, 10 runs (258 atoms): 1,329 to 2,389 s each on 16 vCPUs (AMD EPYC).", "r²SCAN relaxation of the stack in our DFT code, 10 runs (258 atoms): 232 to 903 s each on 16 vCPUs (AMD EPYC, Intel Xeon)."]}